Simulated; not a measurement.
{"formula": "CaNi6Sb4", "space_group": "P-6m2", "property": "plasma frequency and Fermi velocity", "method": {"name": "r²SCAN", "program": "The DFT code and BoltzTraP2 26.3.1", "known_error": "In our tests on 28 metals, its plasma frequencies missed the measured ones by 13% in the median and were mostly too high, most of all in the magnets Fe and FeSn, at 1.7 and 2.6 times the measured."}, "notes": ["BoltzTraP2 interpolated the bands from 108 irreducible k-points. The sums over the Fermi surface are at 300 K, without spin–orbit coupling. The plasma frequency is Drude's, unscreened. All electrons are taken to have one mean free path λ, which isn't calculated. Correlations that make electrons heavier are left out."], "values": {"plasma_frequency_eV": 3.69, "rms_fermi_velocity_1e5_m_per_s": 4.36, "resistivity_times_mean_free_path_1e-16_ohm_m2": 16.4, "lowest_plasma_frequency_eV": 3.43, "highest_plasma_frequency_eV": 4.15, "resistivity_times_mean_free_path_along_best_axis_1e-16_ohm_m2": 13.0, "resistivity_times_mean_free_path_along_worst_axis_1e-16_ohm_m2": 18.8}, "structure": {"cell": {"a": 7.216, "c": 4.01}, "sites": [["Ca", "1a", 0, 0, 0], ["Ni", "3j", 0.5434, 0.4566, 0], ["Ni", "3k", 0.2091, 0.7909, 0.5], ["Sb", "1c", "1/3", "2/3", 0], ["Sb", "3k", 0.8138, 0.1862, 0.5]], "relaxed_in": "r²SCAN", "starting_structure": "a calculated one from the Alexandria database"}, "ground_state": {"method": "r²SCAN", "program": "dft", "energy_above_hull_meV_per_atom": 92, "magnetic_order": "none"}, "notes_on_the_results": {"notes": ["The plasma frequency is 3.43 eV in the ab plane and 4.15 along c, with a root mean square of 3.69. On their own k-mesh, these sums have 0.45 states per eV and atom at the Fermi level.", "The resistivity times λ is 18.8 × 10⁻¹⁶ Ω m² in the ab plane and 13.0 along c, with a harmonic mean of 16.4."]}, "run_times": {"this_property": ["r²SCAN single point with band energies (11 atoms, 360 k-points, bands at 56 k-points): 23 s on 4 vCPUs (AMD EPYC).", "r²SCAN single point with band energies, 2 runs (11 atoms, 360 k-points): 8 s (bands at 108 k-points) and 46 s (bands at 320 k-points) on 16 vCPUs.", "BoltzTraP2, band interpolation and Boltzmann transport, 2 runs (11 atoms, 6 bands): 6 s (56 irreducible k-points) and 6 s (108 irreducible k-points) on 4 vCPUs (AMD EPYC).", "Together these used 17 vCPU-minutes."]}}